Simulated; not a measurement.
{"series": "Core levels of the products of the adsorption of the metal carbonyls on bare Co(0001)", "what_changes": "the metal", "about": "These values are gathered from the members' own records, and the series may have further members that aren't given here. A pair of members is compared in the methods that have both. The methods disagree on it if two put it in opposite orders, each by more than any stated margin, and it's otherwise too close to tell if one is within that margin. Signs are counted likewise. A percentage is null where the mean size is within the margin. Agreement between methods doesn't show that they're right.", "quantities": [{"quantity": "O 1s binding energy from the Fermi level, in eV", "methods_and_checks": ["Plane-wave PAW DFT in VASP 6.6.1, as the difference of total energies with and without a core hole, corrected on a surface for the hole's periodic images. Each functional takes the same structure, which r²SCAN+rVV10 in our DFT code relaxed, mostly from a learned potential's proposal. Each element's binding energies are tied to one measured line, so the functionals' agreement on their size shows little, and it's their changes between members that test them. The runs have a frozen core, and on our test molecules r²SCAN's 2p shifts of Al, Si, P and S were on average 6 to 7% larger than all-electron PySCF's, by up to 0.6 eV, and some metals' were off by as large a share or more. A small shift whose initial- and final-state parts nearly cancel can be off by a larger one. A member with unlike atoms of an element gives the sort that its note names. Unless the quantity names an element, that atom can be of another element from one member to the next, as the one that binds comes first. Outside metals each face has its own zero, its vacuum level, so a change of binding energy between faces includes that of their potentials, and spectra wouldn't show it as it stands. Members can differ in their site and coverage, and their own records have the known errors."], "members": [{"member": "Mo(CO)6", "note": "", "r²SCAN": 531.09, "RPBE": 531.01, "PBEsol": 531.13}, {"member": "W(CO)6", "note": "1s of O in C5O5W, bonded to C, and to Co of the surface; the mean of 1 at 530.86 and 1 at 531.38 in r²SCAN; its sort is unchecked against measurements", "r²SCAN": 531.12, "RPBE": 531.12, "PBEsol": 531.24}], "agreement": {"margin": 0.1, "all methods": {"on_each_member's_sign": {"agree": 2, "disagree": 0}, "on_each_pair's_order": {"agree": 0, "disagree": 0, "too_close_to_tell": 1}}, "RPBE against r²SCAN": {"on_each_member's_sign": {"agree": 2, "disagree": 0}, "on_each_pair's_order": {"agree": 0, "disagree": 0, "too_close_to_tell": 1}, "mean_difference": -0.04, "mean_absolute_difference_as_percent_of_the_mean_size": 0.0, "mean_absolute_difference_in_changes_between_members_as_percent_of_their_mean_size": null}, "PBEsol against r²SCAN": {"on_each_member's_sign": {"agree": 2, "disagree": 0}, "on_each_pair's_order": {"agree": 0, "disagree": 0, "too_close_to_tell": 1}, "mean_difference": 0.08, "mean_absolute_difference_as_percent_of_the_mean_size": 0.0, "mean_absolute_difference_in_changes_between_members_as_percent_of_their_mean_size": null}}}, {"quantity": "C 1s binding energy from the Fermi level, in eV", "methods_and_checks": ["Plane-wave PAW DFT in VASP 6.6.1, as the difference of total energies with and without a core hole, corrected on a surface for the hole's periodic images. Each functional takes the same structure, which r²SCAN+rVV10 in our DFT code relaxed, mostly from a learned potential's proposal. Each element's binding energies are tied to one measured line, so the functionals' agreement on their size shows little, and it's their changes between members that test them. The runs have a frozen core, and on our test molecules r²SCAN's 2p shifts of Al, Si, P and S were on average 6 to 7% larger than all-electron PySCF's, by up to 0.6 eV, and some metals' were off by as large a share or more. A small shift whose initial- and final-state parts nearly cancel can be off by a larger one. A member with unlike atoms of an element gives the sort that its note names. Unless the quantity names an element, that atom can be of another element from one member to the next, as the one that binds comes first. Outside metals each face has its own zero, its vacuum level, so a change of binding energy between faces includes that of their potentials, and spectra wouldn't show it as it stands. Members can differ in their site and coverage, and their own records have the known errors."], "members": [{"member": "Mo(CO)6", "note": "1s of C in CO, bonded to O, and to 3 Co of the surface; its sort is unchecked against measurements", "r²SCAN": 285.22, "RPBE": 285.12, "PBEsol": 285.32}, {"member": "W(CO)6", "note": "1s of C in C5O5W, bonded to O and W, and to 3 Co of the surface; its sort is unchecked against measurements", "r²SCAN": 285.23, "RPBE": 285.21, "PBEsol": 285.42}], "agreement": {"margin": 0.1, "all methods": {"on_each_member's_sign": {"agree": 2, "disagree": 0}, "on_each_pair's_order": {"agree": 0, "disagree": 0, "too_close_to_tell": 1}}, "RPBE against r²SCAN": {"on_each_member's_sign": {"agree": 2, "disagree": 0}, "on_each_pair's_order": {"agree": 0, "disagree": 0, "too_close_to_tell": 1}, "mean_difference": -0.06, "mean_absolute_difference_as_percent_of_the_mean_size": 0.0, "mean_absolute_difference_in_changes_between_members_as_percent_of_their_mean_size": null}, "PBEsol against r²SCAN": {"on_each_member's_sign": {"agree": 2, "disagree": 0}, "on_each_pair's_order": {"agree": 0, "disagree": 0, "too_close_to_tell": 1}, "mean_difference": 0.145, "mean_absolute_difference_as_percent_of_the_mean_size": 0.1, "mean_absolute_difference_in_changes_between_members_as_percent_of_their_mean_size": null}}}, {"quantity": "shift from the substrate's own line, of a surface atom that the species has changed, in eV", "methods_and_checks": ["Plane-wave PAW DFT in VASP 6.6.1, as the difference of total energies with and without a core hole, corrected on a surface for the hole's periodic images. Each functional takes the same structure, which r²SCAN+rVV10 in our DFT code relaxed, mostly from a learned potential's proposal. Each element's binding energies are tied to one measured line, so the functionals' agreement on their size shows little, and it's their changes between members that test them. The runs have a frozen core, and on our test molecules r²SCAN's 2p shifts of Al, Si, P and S were on average 6 to 7% larger than all-electron PySCF's, by up to 0.6 eV, and some metals' were off by as large a share or more. A small shift whose initial- and final-state parts nearly cancel can be off by a larger one. A member with unlike atoms of an element gives the sort that its note names. Unless the quantity names an element, that atom can be of another element from one member to the next, as the one that binds comes first. Outside metals each face has its own zero, its vacuum level, so a change of binding energy between faces includes that of their potentials, and spectra wouldn't show it as it stands. Members can differ in their site and coverage, and their own records have the known errors."], "members": [{"member": "Mo(CO)6", "note": "2p3/2 of surface Co bonded to 9 Co, and to C of the species; its own record has a doubt; its sort is unchecked against measurements", "r²SCAN": -0.09, "RPBE": -0.15, "PBEsol": -0.17}, {"member": "W(CO)6", "note": "2p3/2 of surface Co bonded to 9 Co, and to C of the species; its own record has a doubt; its sort is unchecked against measurements", "r²SCAN": -0.21, "RPBE": -0.2, "PBEsol": -0.21}], "agreement": {"margin": 0.1, "all methods": {"on_each_member's_sign": {"agree": 1, "disagree": 0, "too_close_to_tell": 1}, "on_each_pair's_order": {"agree": 0, "disagree": 0, "too_close_to_tell": 1}}, "RPBE against r²SCAN": {"on_each_member's_sign": {"agree": 1, "disagree": 0, "too_close_to_tell": 1}, "on_each_pair's_order": {"agree": 0, "disagree": 0, "too_close_to_tell": 1}, "mean_difference": -0.025, "mean_absolute_difference_as_percent_of_the_mean_size": 23.3, "mean_absolute_difference_in_changes_between_members_as_percent_of_their_mean_size": 58.3}, "PBEsol against r²SCAN": {"on_each_member's_sign": {"agree": 1, "disagree": 0, "too_close_to_tell": 1}, "on_each_pair's_order": {"agree": 0, "disagree": 0, "too_close_to_tell": 1}, "mean_difference": -0.04, "mean_absolute_difference_as_percent_of_the_mean_size": 26.7, "mean_absolute_difference_in_changes_between_members_as_percent_of_their_mean_size": 66.7}}}]}